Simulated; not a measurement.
{"formula": "LiCaPO4", "space_group": "P31c", "property": "large polarons", "method": {"name": "r²SCAN, by Fröhlich's model and Feynman's solution of it, from the band masses, the Born charges and the vibrations at Γ", "program": "dft", "known_error": "In our tests on six simple semiconductors and halides, the electrons' coupling lay within 20% of the value that follows from measurements in five (listed by Devreese, arXiv:cond-mat/0004497) and was half of it in CuCl (whose measured phonon we took from memory), and holes, edges of d or f bands and compounds of Pb, Bi or Po weren't tested."}, "notes": ["Masses are in electron masses, at the polar phonons' energy from each band edge, and α is the Fröhlich coupling. The model leaves out short-range forces, which can trap a carrier whatever its α.", "The remaining notes are on the crystal's structure and ground state.", "The gap in r²SCAN is typically 20 to 30% too narrow, by our tests."], "structure": {"cell": {"a": 7.493, "c": 9.98}, "sites": [["Li", "6c", 0.0415, 0.234, 0], ["Ca", "6c", 0.0157, 0.533, 0.2226], ["P", "2a", 0, 0, 0.245], ["P", "2b", "1/3", "2/3", 0.5002], ["P", "2b", "1/3", "2/3", 0.9287], ["O", "2a", 0, 0, 0.3998], ["O", "2b", "1/3", "2/3", 0.0829], ["O", "2b", "1/3", "2/3", 0.3452], ["O", "6c", 0.1036, 0.8786, 0.1917], ["O", "6c", 0.1646, 0.4589, 0.5543], ["O", "6c", 0.2144, 0.4464, 0.8718]], "relaxed_in": "r²SCAN", "starting_structure": "a measured one from the Crystallography Open Database"}, "values": {"electron_frohlich_coupling": 4.39, "electron_polaron_binding_meV": 209, "electron_polaron_mass_m_e": 1.8, "hole_frohlich_coupling": null, "hole_polaron_binding_meV": null, "hole_polaron_mass_m_e": null, "mean_longitudinal_polar_phonon_meV": 45}, "ground_state": {"method": "r²SCAN", "program": "dft", "energy_above_hull_meV_per_atom": 4, "magnetic_order": "none"}, "notes_on_the_results": {"notes": ["ε∞ is 2.67 and ε₀ is too large to be sure of, and 1/ε∞ − 1/ε₀, as a mean over directions, is 0.291. The longitudinal polar modes that screen most lie between 9 and 141 meV. One mean stands for them only roughly.", "Electrons, at Γ: the conductivity mass is 0.60, and α uses ⟨√m⟩² = 0.60. Summed over the polar modes, α is 4.39, and with a mean phonon of 45 meV the length √(ħ/2mω) is 11.9 Å. The polaron is bound by 209 meV, and its mass is 1.8.", "Holes, at Γ: their bands are flat in some direction, so they have no mass, and the model doesn't apply."]}, "run_times": {"this_property": ["r²SCAN DFPT Γ-point phonons, permittivity and Born charges with their ground state (42 atoms, 3×3×3 k-mesh, further k-points of its own for the field's response): 3.9 min on 16 vCPUs (Intel Xeon).", "r²SCAN single point with band energies (42 atoms, 3×3×3 k-mesh, bands at 56 k-points): 44 s on 16 vCPUs (Intel Xeon).", "Together these used 74 vCPU-minutes."]}}